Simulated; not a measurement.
{"formula": "Ti8Co2Bi", "space_group": "C2/m", "property": "Bader charges", "method": {"name": "r²SCAN, with Bader's analysis of the density", "program": "our DFT code", "known_error": "In our tests on over 100 crystals, our DFT code's and VASP's mean charges of an element differed by 0.01 e in the median, and by about 0.3 e at most, in perchlorates, where our DFT code's match a calculation with all the electrons."}, "notes": ["Sites are numbered by element in the order of the structure's list, and are given only where an element's atoms differ by 0.05 e or more.", "A Bader charge is not an oxidation state: in a salt it's usually smaller, and in an alloy it also counts how the atoms share the space.", "Our own script averages the atoms' charges, and gives any maximum of the density on a bond between two like atoms of a non-metal or metalloid to those atoms.", "Electrons between the atoms, as in an electride, count as an atom's unless the density has a maximum there.", "The values leave out spin–orbit coupling.", "The remaining notes are on the crystal's structure and ground state.", "r²SCAN puts the magnetic metals Cr, Fe and Co too low in energy beside many of their compounds, so one that has been made can seem unstable, most of all where that element is among its competing phases.", "r²SCAN can give a metal moments that are too large, or that the real one lacks, and can choose the wrong order."], "caution": "The crystal's structure or ground state is in some doubt; see the notes after the results.", "values": {"mean_charges_e": {"Ti": 0.78, "Co": -2.35, "Bi": -1.55}, "charges_of_unlike_sites_e": {"Ti1": 0.8, "Ti2": 0.66, "Ti3": 1.09, "Ti4": 0.58}, "mean_basin_volumes_Å3": {"Ti": 13.4, "Co": 21.8, "Bi": 32.6}}, "structure": {"cell": {"a": 14.573, "b": 4.124, "c": 6.903, "beta": 118.11}, "sites": [["Ti", "4i", 0.0927, 0, 0.4752], ["Ti", "4i", 0.1872, 0, 0.9519], ["Ti", "4i", 0.3119, 0, 0.7073], ["Ti", "4i", 0.4489, 0, 0.2692], ["Co", "4i", 0.31, 0, 0.356], ["Bi", "2a", 0, 0, 0]], "relaxed_in": "r²SCAN", "starting_structure": "a calculated one from the Alexandria database"}, "ground_state": {"method": "r²SCAN", "program": "our DFT code", "energy_above_hull_meV_per_atom": 53, "magnetic_order": "antiferromagnetic", "kind_of_order_is_decided_in_this_method": false}, "notes_on_the_results": {"notes": ["The remaining notes are on the crystal's structure and ground state.", "The magnetic order is undecided, since the lowest states are too close to rank with confidence."]}, "run_times": {"this_property": ["Our DFT code, r²SCAN single point with Bader charges (22 atoms, 240 k-points, spin-polarised): 2.9 min on 16 vCPUs (AMD EPYC)."]}}